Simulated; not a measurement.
{"formula": "LaMg4Co", "space_group": "Pmma", "property": "electric field gradients and quadrupole couplings", "method": {"name": "r²SCAN", "program": "dft", "known_error": "In our tests on 74 crystals, 83 quadrupole couplings of various elements lay typically 10% from the measured ones, and within 25% four times in five, though small ones can be far off."}, "notes": ["The gradients are for atoms at rest. Vzz is the tensor's principal value of largest size. A coupling is the size of eQVzz/h, for the isotope's tabulated quadrupole moment Q (Stone, IAEA, INDC(NDS)-0833, 2021). A site's number counts its element's sites in the structure's order.", "The remaining notes are on the crystal's structure and ground state.", "r²SCAN puts the magnetic metals Cr, Fe and Co too low in energy beside many of their compounds, so one that has been made can seem unstable, most of all where that element is among its competing phases."], "caution": "Some of these results are doubtful; see the notes after them.", "structure": {"cell": {"a": 8.185, "b": 4.617, "c": 7.195}, "sites": [["La", "2e", 0.25, 0, 0.4427], ["Mg", "2a", 0, 0, 0], ["Mg", "2f", 0.25, 0.5, 0.0421], ["Mg", "4j", 0.0601, 0.5, 0.7086], ["Co", "2e", 0.25, 0, 0.7543]], "relaxed_in": "r²SCAN", "starting_structure": "a calculated one from the Alexandria database"}, "values": {"sites": {"La": {"Vzz_1e21_V_per_m2": 19.3, "asymmetry": 0.23, "isotope": "139La", "quadrupole_coupling_size_MHz": 96.3, "highest_NQR_line_MHz": 20.5}, "Mg1": {"Vzz_1e21_V_per_m2": -1.88, "asymmetry": 0.72, "isotope": "25Mg", "quadrupole_coupling_size_MHz": 9.07, "highest_NQR_line_MHz": 2.51}, "Mg2": {"Vzz_1e21_V_per_m2": 0.61, "asymmetry": 0.75, "isotope": "25Mg", "quadrupole_coupling_size_MHz": 2.94, "highest_NQR_line_MHz": 0.81}, "Mg3": {"Vzz_1e21_V_per_m2": 1.05, "asymmetry": 0.14, "isotope": "25Mg", "quadrupole_coupling_size_MHz": 5.08, "highest_NQR_line_MHz": 1.52}, "Co": {"Vzz_1e21_V_per_m2": 10.4, "asymmetry": 0.21, "Vzz_axis": "along c (towards a neighbouring La)", "isotope": "59Co", "quadrupole_coupling_size_MHz": 105, "highest_NQR_line_MHz": 22.5}}}, "ground_state": {"method": "r²SCAN", "program": "dft", "energy_above_hull_meV_per_atom": 100, "magnetic_order": "none"}, "notes_on_the_results": {"notes": ["By Löwdin's projections, Co's d orbitals hold 8.21 electrons, and dxy + dx²−y² − (dxz + dyz)/2 − dz² is +0.13, with z along the axis of Vzz. These counts move charge from anions to cations, so they compare only between sites with like neighbours, and to about 0.03 electron. A positive imbalance makes Vzz more positive, but uneven p orbitals, which aren't counted, often outweigh it.", "At La, Mg1, Mg2 and Mg3, a coarser mesh of k-points may change the gradient by up to a quarter, or by 0.04 × 10²¹ V/m² where it is small."]}, "run_times": {"this_property": ["r²SCAN single point with electric field gradients (12 atoms, 672 k-points): 19 s on 16 vCPUs (AMD EPYC).", "r²SCAN single point with electric field gradients (12 atoms, 320 k-points): 31 s on 4 vCPUs (AMD EPYC).", "r²SCAN single point (12 atoms, 320 k-points): 48 s on 4 vCPUs (AMD EPYC).", "Together these used 10 vCPU-minutes."]}}